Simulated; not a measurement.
{"formula": "NaEu(SO4)2", "space_group": "P2_1/m", "property": "magnetic ground state among collinear orders", "method": {"name": "r²SCAN", "program": "dft", "known_error": "On compounds whose moments are Eu's in our tests, it told rightly whether a magnet has a net moment or is an antiferromagnet in 40 of 65, gave a net moment to 25 of the 51 antiferromagnets, and gave moments to all 6 that have no magnetic order. Its competing phases and elements may have used any of our builds. Put on one zero, their energies agreed within 0.13 meV per atom in nine of ten, but about one magnetic run in fifty ended in another state."}, "notes": ["The moments are spins alone, and a site's is that within a sphere whose radius is about 0.4 of its atom's shortest bond.", "A label such as O5 counts that element's sites, in the structure's order.", "r²SCAN puts Eu's filled 4f levels too high, which narrows the gap of a compound of divalent Eu or closes it, and its volume can be 5% too small. It also binds trivalent Eu too weakly, by about 0.6 eV for each Eu atom beyond its usual error, in our test against measurement.", "Beside the open 4f shell of trivalent Ce, Eu or Yb, the gap in r²SCAN usually opens at the 4f levels, and was 4 to 8 times too narrow in our tests on five oxides."], "caution": "Some of these results are doubtful; see the notes after them.", "structure": {"cell": {"a": 4.73, "b": 7.016, "c": 9.519, "beta": 96.96}, "sites": [["Na", "2e", 0.1439, 0.25, 0.3359], ["Eu", "2e", 0.1502, 0.25, 0.8172], ["S", "2e", 0.6437, 0.25, 0.0734], ["S", "2e", 0.6667, 0.25, 0.5794], ["O", "2e", 0.3318, 0.25, 0.0734], ["O", "2e", 0.3653, 0.25, 0.608], ["O", "2e", 0.6776, 0.25, 0.4279], ["O", "2e", 0.6938, 0.25, 0.9205], ["O", "4f", 0.1832, 0.5826, 0.3489], ["O", "4f", 0.2252, 0.5801, 0.8557]], "relaxed_in": "r²SCAN", "starting_structure": "a guess, made by putting other elements into another crystal's structure, and relaxing or resizing it with learned potentials"}, "values": {"magnetic_order": "ferromagnetic", "kind_of_order_is_decided_in_this_method": false, "net_moment_μB_per_formula_unit": 6.0, "magnetisation_T": 0.45, "site_moments_μB": {"Eu": 6.0, "O5": -0.03}, "list_of_orders_from_another_structure_or_filling": [{"order": "spins opposed in none of the Eu–Eu pairs at 4.74 Å, half at 5.24 Å and 3/4 at 7.01 Å", "energy_meV_per_magnetic_atom": -41}, {"order": "spins opposed in all of the Eu–Eu pairs at 4.74 Å, half at 5.24 Å and 3/4 at 7.01 Å", "energy_meV_per_magnetic_atom": -40}, {"order": "parallel spins", "energy_meV_per_magnetic_atom": 0}, {"order": "spins opposed in none of the Eu–Eu pairs at 4.74 Å, none at 5.24 Å and half at 7.01 Å", "energy_meV_per_magnetic_atom": 0.0}]}, "ground_state": {"method": "r²SCAN", "program": "dft", "energy_above_hull_meV_per_atom": 0}, "notes_on_the_results": {"notes": ["By their coarse meshes of k-points, the list's energies can be several meV off.", "Its Eu has a moment of about 6 μB, which marks it as trivalent, or nearly so. The real trivalent ion has no moment in its ground state, since its orbital moment, which is left out here, cancels its spin. r²SCAN also puts its one empty majority-spin 4f level at or just above the Fermi level, which closes any real gap or makes it far too narrow.", "The magnetic order is undecided, since the lowest states are too close to rank with confidence. One of them has opposed spins and no net moment, and the values are for another.", "This is the lowest state found from ten collinear starts. The list's distances and energies, per Eu, are from rougher runs with fewer k-points, on the structure to which parallel spins first relaxed. With the two compared states relaxed and with the full k-points, the best other state (spins opposed in none of the pairs at 4.74 Å, all at 5.24 Å and half at 7.01 Å) lies 0.2 meV per Eu higher. The list leaves out further states, from +0.3 up.", "Parallel spins gain 50 meV per Eu by a distortion that changes the crystal's symmetry, to which an opposed order led, and the comparison allows for that. Much of that gain may come from another filling of the f orbitals, and not from the atoms' moves.", "A distortion to a lower symmetry shifts atoms by up to 0.04 Å, which is averaged out in the structure that is given.", "The list is from before parallel spins gained 50 meV per Eu, so its differences hold much of that gain, and aren't couplings of the spins."]}}